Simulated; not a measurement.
{"formula": "HfRuRh2B", "space_group": "P4/mmm", "property": "relaxed structure and formation energy", "method": {"name": "r²SCAN", "program": "dft", "known_error": "On alloys and other crystals with few anions or none in our tests, it missed measured formation enthalpies by 0.05 eV per atom and volumes by 1.5% on average. Its competing phases and elements may have used any of our builds. Put on one zero, their energies agreed within 0.13 meV per atom in nine of ten, but about one magnetic run in fifty ended in another state."}, "notes": ["A learned potential took the relaxation's first steps, and DFT finished it. No distortion of lower symmetry was looked for, except any that an order of spins or orbitals brings, so the crystal may be unstable against one.", "The values with spin–orbit coupling rest on a further run, with no atom moved. All the others leave it out.", "The hull is built from a list of measured and predicted phases of these elements, in the same method. Most of those were relaxed by a learned potential and then loosely by DFT, which in a few left the potential's cell as it was.", "In our tests the cohesive energies of 22 transition metals missed by 0.4 eV per atom on average, and a compound carries its elements' errors in proportion.", "The states at the Fermi level are averaged over about 0.1 eV.", "Our list of phases has no other structure of this formula, so none was compared."], "values": {"formation_energy_eV_per_atom": -0.711, "energy_above_hull_meV_per_atom": 66, "cohesive_energy_eV_per_atom": 6.66, "band_gap_eV": 0.0, "states_at_fermi_level_per_eV_per_atom": 0.61, "unenhanced_sommerfeld_coefficient_mJ_per_K2_per_mol_of_atoms": 1.44, "density_g_per_cm3": 12.03, "volume_Å3_per_atom": 13.7, "magnetic_order": "none", "formation_energy_with_spin_orbit_eV_per_atom": -0.709, "band_gap_with_spin_orbit_eV": 0.0, "states_at_fermi_level_with_spin_orbit_per_eV_per_atom": 0.62, "dimensions_of_bonding": 3, "is_polar": false, "nearest_neighbours_Å": {"Rh–B": 2.04, "Ru–B": 2.06, "Hf–Ru": 2.88}, "neighbours": {"Hf": "4 Ru at 2.88 Å and 8 Rh at 2.90 Å [cuboctahedron]", "Ru": "2 B at 2.06 Å (180° apart), 4 Hf at 2.88 Å and 8 Rh at 2.90 Å", "Rh": "2 B at 2.04 Å (180° apart), 4 Rh at 2.88 Å, 4 Hf at 2.90 Å and 4 Ru at 2.90 Å", "B": "4 Rh at 2.04 Å and 2 Ru at 2.06 Å [BRh₄Ru₂ octahedron]"}, "lowest_mixture_of_other_formulas": [{"formula": "Hf2Rh6B", "space_group": "Fm-3m", "share_of_atoms": 0.6, "formation_energy_eV_per_atom": -0.913, "structure_is_by_analogy": true}, {"formula": "Hf2Ru5B4", "space_group": "Pbam", "share_of_atoms": 0.367, "formation_energy_eV_per_atom": -0.624, "structure_is_by_analogy": true}, {"formula": "Ru", "share_of_atoms": 0.033}], "energy_above_that_mixture_meV_per_atom": 66}, "structure": {"cell": {"a": 4.077, "c": 4.122}, "sites": [["Hf", "1a", 0, 0, 0], ["Ru", "1c", 0.5, 0.5, 0], ["Rh", "2e", 0, 0.5, 0.5], ["B", "1d", 0.5, 0.5, 0.5]], "relaxed_in": "r²SCAN", "before_relaxation": {"source": "a calculated one from the Alexandria database", "space_group": "P4/mmm", "cell": {"a": 4.11, "c": 4.148}, "sites": [["Hf", "1a", 0, 0, 0], ["Ru", "1c", 0.5, 0.5, 0], ["Rh", "2e", 0, 0.5, 0.5], ["B", "1d", 0.5, 0.5, 0.5]]}}, "notes_on_the_results": {"notes": ["The formation energy is relative to hcp Hf, hcp Ru, fcc Rh and α-rhombohedral B.", "No lower state came from starting with parallel or opposed spins."]}, "run_times": {"relaxation_and_ground_state": ["The learned potential PET-MAD, first guess at the structure, which DFT may not use (5 atoms): 13 s on 4 vCPUs (AMD EPYC).", "r²SCAN single point, 10 runs: from 7 s (5 atoms, 432 k-points, spin-polarised, light settings) to 29 s (10 atoms, 216 k-points, spin-polarised, light settings) on 4 vCPUs (Intel Xeon), summing to 2.7 min.", "r²SCAN relaxation (5 atoms, 588 k-points, 5 steps): 20 s on 4 vCPUs (Intel Xeon).", "r²SCAN single point with band energies (5 atoms, 640 k-points, bands at 283 k-points): 13 s on 4 vCPUs (Intel Xeon).", "r²SCAN single point with density of states (5 atoms, 250 k-points, 2,000-point k-mesh for the density of states): 17 s on 4 vCPUs (Intel Xeon).", "r²SCAN+SOC single point with density of states (5 atoms, 250 k-points, 2,000-point k-mesh for the density of states): 14 s on 16 vCPUs (Intel Xeon).", "Together these used 19 vCPU-minutes."]}}